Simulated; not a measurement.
{"formula": "BaAu2AlSe4", "space_group": "I222", "property": "optical response and colour of a metal", "method": {"name": "r²SCAN+rVV10", "program": "dft", "known_error": "In our tests on 21 metals, its reflectance near 633 nm missed the measured one by 4 percentage points in the median, but by 19 to 28 in copper, TiN and AuAl₂, and in an earlier test by 38 in VN."}, "notes": ["The spectrum is that of independent particles, without local fields or spin–orbit coupling. The free electrons' damping isn't calculated, but taken as 0.1 eV. The transitions between bands are smeared by 0.1 eV, and their lifetimes, which would smooth peaks and dips, are left out.", "A reflectance is a flat surface's at normal incidence, and the colour is that of its mirror reflection in daylight. They and ε are means over polarisations. The film is free-standing and has that mean ε, and the sunlight is AM1.5G. The sphere is far smaller than the wavelength, and a value for a range is a mean over photon energy. The dip is the lowest clear local minimum from 390 to 750 nm, and its place is only rough.", "r²SCAN+rVV10 puts the filled d bands of Au too high, so any transitions from them begin too low, in a true metal by some tenths of an eV.", "The lowest plasmon is taken as the first energy at which ε₁ rises through zero with an ε₂ under 2, or under 5 if that zero is sharp. The strongest peak of energy loss can lie far higher. Over 8 eV ε₁ often grazes zero, so the plasmon can be many eV wide, and another zero could have counted. Its energy hasn't been tested against measurement."], "structure": {"cell": {"a": 6.915, "b": 7.206, "c": 8.251}, "sites": [["Ba", "2a", 0, 0, 0], ["Au", "4j", 0, 0.5, 0.1698], ["Al", "2c", 0, 0, 0.5], ["Se", "8k", 0.2003, 0.1949, 0.6643]], "relaxed_in": "r²SCAN+rVV10", "starting_structure": "a calculated one from the Alexandria database"}, "values": {"unscreened_plasma_energy_of_free_electrons_eV": 2.18, "least_unscreened_plasma_energy_over_polarisations_eV": 2.13, "polarisation_of_plasmon_and_onset": "none, as they are those of the mean ε", "lowest_plasmon_eV": 13.59, "interband_onset_eV": null, "reflectance_percent": {"450 nm": 24, "550 nm": 23, "633 nm": 19, "650 nm": 19}, "permittivity_at_633_nm": {"ε1": 5.7, "ε2": 2.1}, "dip_in_reflectance": {"wavelength_nm": 630, "reflectance_percent": 19}, "interband_ε2": {"0.5 eV": 4.5, "0.75 eV": 7.8, "1 eV": 7.4, "1.25 eV": 4.4, "1.5 eV": 3.3, "2 eV": 1.9, "3 eV": 3.8, "5 eV": 7.8}, "colour_CIELAB": {"L*": 55, "a*": -8, "b*": -4, "C*": 9}, "sunlight_absorbed_by_an_opaque_piece_percent": 74, "daylight_through_a_10_nm_film_percent": 71, "width_of_hyperbolic_range_eV": 0.0, "absorption_of_a_small_sphere_in_water_um2_per_um3": {"400 to 700 nm": 7.1, "700 to 1350 nm": 7.8}, "mean_interband_ε2_from_800_to_2500_nm": 5.8}, "ground_state": {"method": "r²SCAN+rVV10", "program": "dft", "energy_above_hull_meV_per_atom": 57, "magnetic_order": "none"}, "notes_on_the_results": {"notes": ["The free electrons' plasma energy is 2.18 eV (2.2 along a, 2.1 along b and 2.2 along c). The mean ε₁ first rises through zero at 0.58 eV, but with an ε₂ of 7.6 that is too damped to count as a plasmon. The lowest zero that is sharp, or has little loss, is the plasmon at 13.59 eV.", "Up to 8 eV, the mean ε₂ of the transitions between bands has 5 peaks, of which the lowest in energy and the most prominent are 8.6 at 0.9 eV, 5.6 at 2.6 eV, 7.6 at 4.1 eV and 8.4 at 5.5 eV. It is already over 1 at 0.3 eV, the lowest energy that is looked at, so no onset is given. A clear window, in which it stays under 1 just above the plasmon, is looked for only where the plasmon lies under 5 eV.", "At 633 nm, depending on the polarisation, it reflects 24% along a, 15% along b and 18% along c, a contrast of 9 points.", "Between 0.5 and 5 eV, a small sphere of it in water absorbs with its most prominent peak at 0.96 eV, where its cross-section for each volume is 9.7 μm² per μm³ and ε is −0.54 + 3.5i for the polarisation that absorbs most. By 5 eV that cross-section has risen further, to 32. The sphere's plasmon needs ε₁ near −3.5 and a small ε₂.", "From 6.69 eV to 8 eV, the highest that is looked at, ε₁ is negative for one polarisation and positive for another, and that is the widest of several such stretches. But to count as hyperbolic it has to be larger in size than ε₂ in both, and no such range is 0.05 eV wide. Within that stretch it comes nearest at 7.18 eV, where ε is −1.2 + 6.6i along a, −0.43 + 6.0i along b and 1.1 + 6.2i along c."]}, "run_times": {"this_property": ["r²SCAN+rVV10 single point with independent-particle optics (8 atoms, 288 k-points, 144-point k-mesh for the optics, 120 bands, k·p interpolation between the k-points): 1.8 min on 4 vCPUs (AMD EPYC)."]}}